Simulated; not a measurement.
{"formula": "YFeNiSi2", "space_group": "I-4m2", "property": "magnetic ground state among collinear orders", "method": {"name": "r²SCAN", "program": "dft", "known_error": "On metals of V to Ni other than oxides and halides in our tests, it told rightly whether a magnet has a net moment or is an antiferromagnet in 82 of 96, made strong magnets' net moments 14% too large on average, and gave moments to 13 of 22 that have no magnetic order. Its competing phases and elements may have used any of our builds. Put on one zero, their energies agreed within 0.13 meV per atom in nine of ten, but about one magnetic run in fifty ended in another state."}, "notes": ["The moments are spins alone, and a site's is that within a sphere whose radius is about 0.4 of its atom's shortest bond.", "r²SCAN puts the magnetic metals Cr, Fe and Co too low in energy beside many of their compounds, so one that has been made can seem unstable, most of all where that element is among its competing phases.", "Plain r²SCAN's moments in the antiferromagnetic metals that we tested were about right where the measured ones are large, but 1 to 2 μB too high where those are about 2 μB or less. Plain r²SCAN also gives moments, small or large, to many metals that have no magnetic order."], "caution": "Some of these results are doubtful; see the notes after them.", "structure": {"cell": {"a": 3.969, "c": 9.572}, "sites": [["Y", "2a", 0, 0, 0], ["Fe", "2c", 0, 0.5, 0.25], ["Ni", "2d", 0, 0.5, 0.75], ["Si", "4e", 0, 0, 0.3705]], "relaxed_in": "r²SCAN", "starting_structure": "a calculated one from the Alexandria database"}, "values": {"magnetic_order": "antiferromagnetic", "kind_of_order_is_decided_in_this_method": true, "net_moment_μB_per_formula_unit": 0.0, "site_moments_μB": {"Fe": [1.89, -1.89]}, "list_of_orders": [{"order": "the ground state's order (spins opposed in all of the Fe–Fe pairs at 3.98 Å and half at 5.52 Å)", "energy_meV_per_magnetic_atom": -61}, {"order": "parallel spins", "energy_meV_per_magnetic_atom": 0}, {"order": "spins opposed in none of the Fe–Fe pairs at 3.98 Å and all at 5.52 Å", "energy_meV_per_magnetic_atom": 28}, {"order": "spins opposed in half of the Fe–Fe pairs at 3.98 Å and half at 5.52 Å", "energy_meV_per_magnetic_atom": 43}]}, "ground_state": {"method": "r²SCAN", "program": "dft", "energy_above_hull_meV_per_atom": 10}, "notes_on_the_results": {"notes": ["By their coarse meshes of k-points, the list's energies can be several meV off.", "Spins are opposed in all of the Fe–Fe pairs at 3.97 Å and in half at 5.55 Å. The spins form alternating (110) layers, 2.8 Å apart.", "This is the lowest state found from nine collinear starts. The list's distances and energies, per Fe, are from rougher runs with fewer k-points, on the structure relaxed from parallel spins. With the two compared states relaxed and with the full k-points, this state lies 62 meV per Fe below parallel spins. The list leaves out the state without moments, which lies at +176."]}}